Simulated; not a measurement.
{"formula": "Sr2MgPt", "space_group": "R3m", "property": "Bader charges", "method": {"name": "r²SCAN+rVV10, with Bader's analysis of the density", "program": "our DFT code", "known_error": "In our tests on over 100 crystals, our DFT code's and VASP's mean charges of an element differed by 0.01 e in the median, and by about 0.3 e at most, in perchlorates, where our DFT code's match a calculation with all the electrons."}, "notes": ["Sites are numbered by element in the order of the structure's list, and are given only where an element's atoms differ by 0.05 e or more.", "A Bader charge is not an oxidation state: in a salt it's usually smaller, and in an alloy it also counts how the atoms share the space.", "Our own script averages the atoms' charges, and gives any maximum of the density on a bond between two like atoms of a non-metal or metalloid to those atoms.", "Electrons between the atoms, as in an electride, count as an atom's unless the density has a maximum there.", "The values leave out spin–orbit coupling."], "caution": "The crystal's structure or ground state is in some doubt; see the notes after the results.", "structure": {"cell": {"a": 4.518, "c": 23.486}, "sites": [["Sr", "3a", 0, 0, 0], ["Sr", "3a", 0, 0, 0.1776], ["Mg", "3a", 0, 0, 0.422], ["Pt", "3a", 0, 0, 0.7567]], "relaxed_in": "r²SCAN+rVV10", "starting_structure": "a calculated one from the Alexandria database"}, "values": {"mean_charges_e": {"Sr": 0.97, "Mg": 1.11, "Pt": -3.06}, "charges_of_unlike_sites_e": {"Sr1": 1.0, "Sr2": 0.95}, "mean_basin_volumes_Å3": {"Sr": 35.3, "Mg": 13.9, "Pt": 53.9}}, "ground_state": {"method": "r²SCAN+rVV10", "program": "our DFT code", "energy_above_hull_meV_per_atom": 69, "magnetic_order": "none"}, "notes_on_the_results": {"notes": ["The remaining notes are on the crystal's structure and ground state.", "No moments are counted, by the atomic spheres and the net moment, but the run that gives the ground state's energy is spin-polarised, which the real crystal may not be. Its spin density's absolute value adds up to 0.12 μB per atom. Other results here may be for a state without spin."]}, "run_times": {"this_property": ["Our DFT code, r²SCAN+rVV10 single point with Bader charges (4 atoms, 1,728 k-points, spin-polarised): 75 s on 16 vCPUs (AMD EPYC)."]}}